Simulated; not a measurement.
{"material": "amorphous SiO₂/largely crystalline HfO₂ with an oxide layer of 50% Be and 50% Mg, at 10.9×10¹⁴ cations/cm²", "family": "thinner and thicker dipole layers between amorphous silica and largely crystalline hafnia", "design": {"dopant": "Be", "codopant": "Mg", "share": 50, "cations": 12}, "added_cations_1e14_per_cm2": {"Be": 5.44, "Mg": 5.44}, "method": "Learned potentials made this structure. NEP89 quenched the two films, and PET-MAD relaxed them, and then, with every mass set to 25 u, melted the middle of the stack at 5000 K, held it at 3200 K for 4.5 ps, cooled it to 1400 K in 9 ps and then to 100 K, and relaxed it. r²SCAN at 500 eV (PAW, Γ point, dipole correction) then relaxed it for up to 12 steps, towards 0.12 eV/Å. Atoms tagged 0 stayed where the potentials put them, and those tagged 2 moved as one body. The undoped stacks' and crystalline oxides' values were calculated beforehand in the DFT code, with the same PAW files. A threshold shift is the vacuum step of a blank, which is the same stack with a layer of HfO₂, less this stack's. The blank's layer has as many cations as this one. What HSE06 adds to the blank is taken from a blank with eight. No cell was tested for whether bonds still join the silica to the hafnia.", "check_against_measurements": "At this dose the method failed its check. With La, Al and Y, mean shifts from the blank were 0.37 V off, where predicting no shift gives 0.29, though the three came out in the measured order. From the stack with no layer, which wasn't the check's zero, they were 0.20 V off. The measured values were interpolated or scaled from other doses, and the other elements and quantities are unchecked at this one. No measured shift was compared for Be. Measured with Mg alone, in other stacks: −0.2 V (Ritzenthaler et al., ICICDT 2015) and −0.5 V (Sato et al., VLSI Symposium 2008), both at unknown doses.", "limits": "There is no silicon channel, gate metal or fixed charge, and the layer was put at the interface by hand. The potentials have no explicit long-range electrostatics. PET-MAD's energies favour large dipoles more than r²SCAN's do, so it probably exaggerates differences between layers. The slab's free faces can set its gap. The melt's height is fixed by an assumed volume for each oxide, which the added thickness mostly repeats.", "note": "This is one small glass. Its step scatters from glass to glass by 0.6 to 1.2 V, depending on the layer, so only the mean of many is a prediction. A state's shares are as the DFT code divides it among the atoms, and another division would give other shares.", "zero_of_the_shifts": "The blank only adds HfO₂ to HfO₂, which should shift nothing, yet its vacuum step lies 0.41 ± 0.05 V from that of the stack with no layer, for an unknown cause. So the zero of these shifts is unsure by about that much, and those from the blank were mostly more negative than the measured ones. This layer's mean shift is negative from the blank and positive from the stack with no layer, so the calculation doesn't show which way it moves a threshold.", "threshold_shift_of_all_cells_V": {"mean": -0.399, "standard_error": 0.084, "cells": 128, "mean_from_the_stack_with_no_layer": 0.011}, "r2SCAN": {"vacuum_step_hafnia_less_silica_eV": -2.961, "slab_gap_eV": 3.225, "highest_filled_state_shares": {"Si": 0.04, "O": 0.95, "Hf": 0.0, "Mg": 0.02, "Be": 0.0}, "lowest_empty_state_shares": {"Si": 0.0, "O": 0.39, "Hf": 0.6, "Mg": 0.0, "Be": 0.0}, "threshold_shift_V": 0.968, "largest_force_left_eV_per_angstrom": 0.118, "dopants": {"Be": {"effective_coordination_number": 3.2, "oxygen_bond_angstrom": 1.581, "share_of_its_oxygens_on_Si": 0.53, "share_of_its_oxygens_on_Hf": 0.53}, "Mg": {"effective_coordination_number": 3.73, "oxygen_bond_angstrom": 1.982, "share_of_its_oxygens_on_Si": 0.7, "share_of_its_oxygens_on_Hf": 0.48}}, "Si_O_Si_bridges": 38, "oxygens_on_one_Si": 20, "O_O_bonds": 0}, "structure_from_the_learned_potentials": {"cell_angstrom": [10.5, 10.5, 29.0], "elements": "Si Si Si O O Si O Si O O O O O Si O Si O Si O O O Si O O Si O O O O O Si Si Si O Si Si O Si O O O O Si O Si O O O O O Si Si O O O Si Si O O O Si O O Si O O O O O O O O O O Hf O Hf Hf Hf O O Hf O O O O O O Hf Hf O Hf Hf O O Hf Hf O O Hf Hf Hf O O O Hf O Hf O Hf Hf O O O O O Hf O O Hf O O O O O O O O O O Hf O O O O O Hf O O Hf O O O Hf O Mg O Mg O Mg O O Mg Be O O Mg O Be Be Be Be O O O O Be Mg", "tags": "011111111000010101011101111100100011001111100111110000000001000010010111211122221121122112212122121221212111221211121122111121211211222121222221111111111111111111111111", "positions_angstrom": [[6.223, 4.49, 6.773], [5.639, 4.37, 9.698], [8.07, 2.877, 10.806], [4.921, 4.889, 14.186], [0.107, 7.557, 11.136], [2.561, 5.322, 10.182], [4.016, 4.688, 9.612], [1.313, 7.451, 16.203], [1.222, 4.764, 9.429], [4.187, 0.811, 6.122], [7.568, 8.087, 6.224], [6.368, 3.982, 8.301], [7.666, 4.291, 6.025], [5.147, 8.486, 12.5], [9.73, 7.758, 7.705], [5.349, 3.481, 14.983], [4.166, 2.169, 8.316], [7.653, 9.924, 12.651], [9.373, 4.705, 7.959], [7.805, 0.403, 13.86], [8.265, 2.755, 12.361], [2.605, 10.119, 12.623], [4.89, 8.663, 6.577], [4.238, 9.812, 12.773], [9.176, 7.555, 11.906], [6.256, 5.754, 10.25], [7.968, 7.52, 10.834], [7.131, 10.295, 11.158], [3.679, 10.112, 8.416], [10.27, 10.38, 7.433], [7.477, 0.18, 9.578], [9.988, 9.17, 8.446], [6.169, 7.696, 7.033], [6.127, 0.39, 8.598], [6.522, 7.307, 10.15], [10.431, 1.222, 16.014], [9.416, 6.224, 5.676], [9.2, 7.764, 6.17], [9.383, 3.71, 10.229], [4.989, 2.264, 14.056], [2.033, 9.39, 13.947], [2.484, 6.606, 15.39], [1.429, 8.183, 10.372], [8.571, 9.499, 9.124], [10.389, 3.931, 8.972], [5.313, 8.035, 10.984], [8.21, 1.594, 9.772], [2.437, 3.627, 14.381], [2.451, 6.986, 9.987], [9.067, 9.036, 12.685], [9.216, 4.729, 6.329], [3.746, 9.859, 6.796], [6.428, 7.874, 8.656], [5.076, 3.48, 6.167], [2.205, 9.547, 6.255], [0.645, 10.102, 6.099], [0.906, 2.618, 6.43], [0.977, 9.071, 9.067], [0.717, 1.18, 5.628], [1.455, 1.33, 15.321], [3.995, 2.358, 6.696], [5.842, 6.102, 6.735], [2.51, 2.918, 6.304], [4.596, 0.791, 9.079], [4.425, 0.973, 10.622], [0.59, 2.769, 8.05], [10.373, 3.712, 5.753], [2.086, 9.33, 11.337], [10.183, 8.895, 5.404], [4.473, 7.306, 13.453], [6.564, 8.803, 13.163], [0.686, 4.888, 16.429], [9.799, 4.547, 21.773], [7.904, 8.763, 16.433], [2.596, 4.418, 16.186], [1.809, 9.038, 16.31], [1.05, 0.412, 22.066], [6.299, 8.32, 23.163], [2.795, 3.074, 23.166], [6.299, 9.794, 21.774], [4.566, 0.521, 19.921], [9.943, 1.597, 19.465], [6.298, 1.822, 21.581], [9.436, 5.731, 17.878], [4.825, 8.684, 16.338], [4.547, 1.777, 23.539], [1.048, 1.782, 23.539], [3.282, 8.572, 18.825], [6.198, 1.766, 19.451], [9.798, 3.076, 23.166], [2.8, 9.797, 21.78], [9.846, 7.176, 19.414], [6.295, 3.072, 23.165], [7.984, 6.506, 19.975], [1.048, 7.03, 23.539], [9.802, 8.325, 23.168], [4.633, 9.812, 18.094], [2.799, 1.824, 21.58], [10.218, 10.277, 15.297], [4.548, 0.41, 22.065], [4.546, 5.658, 22.059], [6.47, 7.538, 16.597], [6.302, 7.07, 21.576], [4.43, 3.028, 19.405], [8.044, 1.777, 23.537], [1.272, 9.47, 18.438], [8.946, 6.517, 13.092], [2.724, 1.92, 19.334], [8.049, 7.027, 23.532], [1.048, 5.663, 22.063], [8.061, 4.105, 16.962], [1.044, 4.224, 23.592], [9.36, 3.184, 18.367], [1.199, 7.228, 17.819], [2.117, 3.166, 17.696], [4.547, 4.218, 23.587], [0.513, 4.337, 18.411], [9.649, 8.994, 18.633], [9.804, 1.826, 21.582], [2.799, 8.322, 23.166], [3.259, 5.567, 17.867], [6.748, 3.389, 18.439], [10.34, 7.325, 15.587], [6.276, 0.495, 17.909], [8.047, 4.22, 23.588], [1.11, 8.214, 20.008], [9.801, 9.797, 21.779], [8.071, 0.778, 19.829], [2.916, 0.435, 17.945], [6.298, 4.544, 21.774], [2.694, 6.842, 19.458], [6.773, 6.693, 14.747], [4.55, 7.025, 23.532], [2.797, 7.074, 21.579], [9.809, 7.076, 21.58], [0.964, 2.932, 19.839], [8.047, 5.659, 22.061], [1.126, 0.445, 19.923], [2.795, 4.546, 21.777], [8.048, 0.408, 22.066], [4.55, 9.467, 23.59], [8.047, 9.469, 23.591], [1.051, 9.472, 23.596], [5.042, 4.678, 18.372], [0.946, 5.672, 19.886], [4.572, 1.583, 12.352], [6.543, 5.64, 17.359], [3.47, 8.361, 14.924], [6.29, 8.299, 18.719], [8.098, 2.255, 14.156], [4.633, 5.96, 19.924], [6.41, 3.301, 10.683], [9.074, 8.858, 14.853], [8.177, 6.055, 14.294], [2.52, 4.997, 11.717], [8.746, 5.257, 15.463], [7.86, 9.721, 18.19], [2.542, 1.226, 12.851], [1.302, 10.105, 15.124], [5.508, 6.27, 14.055], [2.162, 2.112, 14.13], [9.929, 5.895, 16.216], [9.342, 2.375, 15.778], [6.916, 3.381, 15.406], [4.567, 3.708, 16.442], [0.06, 0.828, 17.627], [6.635, 7.277, 19.961], [3.121, 5.221, 13.386]]}, "structure_after_r2SCAN": {"cell_angstrom": [10.5, 10.5, 29.0], "elements": "Si Si Si O O Si O Si O O O O O Si O Si O Si O O O Si O O Si O O O O O Si Si Si O Si Si O Si O O O O Si O Si O O O O O Si Si O O O Si Si O O O Si O O Si O O O O O O O O O O Hf O Hf Hf Hf O O Hf O O O O O O Hf Hf O Hf Hf O O Hf Hf O O Hf Hf Hf O O O Hf O Hf O Hf Hf O O O O O Hf O O Hf O O O O O O O O O O Hf O O O O O Hf O O Hf O O O Hf O Mg O Mg O Mg O O Mg Be O O Mg O Be Be Be Be O O O O Be Mg", "tags": "011111111000010101011101111100100011001111100111110000000001000010010111211122221121122112212122121221212111221211121122111121211211222121222221111111111111111111111111", "positions_angstrom": [[6.223, 4.49, 6.773], [5.647, 4.326, 9.704], [8.081, 2.836, 10.791], [4.983, 4.659, 14.274], [0.196, 7.428, 11.047], [2.584, 5.307, 10.167], [4.03, 4.624, 9.642], [1.498, 7.15, 16.128], [1.225, 4.724, 9.475], [4.187, 0.811, 6.122], [7.568, 8.087, 6.224], [6.368, 3.982, 8.301], [7.666, 4.291, 6.025], [5.295, 8.312, 12.508], [9.73, 7.758, 7.705], [5.515, 3.217, 14.96], [4.166, 2.169, 8.316], [7.771, 9.785, 12.615], [9.373, 4.705, 7.959], [7.973, 0.21, 13.861], [8.287, 2.646, 12.342], [2.728, 9.922, 12.595], [4.89, 8.663, 6.577], [4.354, 9.609, 12.803], [9.279, 7.418, 11.824], [6.283, 5.697, 10.256], [8.057, 7.403, 10.769], [7.176, 10.244, 11.177], [3.679, 10.112, 8.416], [10.27, 10.38, 7.433], [7.472, 0.159, 9.576], [9.988, 9.17, 8.446], [6.169, 7.696, 7.033], [6.127, 0.39, 8.598], [6.589, 7.237, 10.11], [10.569, 0.915, 15.975], [9.416, 6.224, 5.676], [9.2, 7.764, 6.17], [9.375, 3.695, 10.227], [5.189, 2.007, 14.025], [2.158, 9.144, 13.9], [2.648, 6.322, 15.278], [1.489, 8.11, 10.286], [8.571, 9.499, 9.124], [10.389, 3.931, 8.972], [5.411, 7.97, 10.972], [8.21, 1.57, 9.756], [2.593, 3.377, 14.342], [2.506, 6.94, 9.83], [9.186, 8.905, 12.587], [9.216, 4.729, 6.329], [3.746, 9.859, 6.796], [6.428, 7.874, 8.656], [5.076, 3.48, 6.167], [2.205, 9.547, 6.255], [0.645, 10.102, 6.099], [0.906, 2.618, 6.43], [0.977, 9.071, 9.067], [0.717, 1.18, 5.628], [1.578, 1.069, 15.292], [3.995, 2.358, 6.696], [5.842, 6.102, 6.735], [2.51, 2.918, 6.304], [4.596, 0.791, 9.079], [4.429, 0.902, 10.623], [0.59, 2.769, 8.05], [10.373, 3.712, 5.753], [2.195, 9.178, 11.3], [10.183, 8.895, 5.404], [4.663, 7.085, 13.427], [6.72, 8.631, 13.152], [0.903, 4.519, 16.391], [10.049, 4.134, 21.701], [8.091, 8.378, 16.372], [2.837, 4.173, 16.134], [1.989, 8.738, 16.254], [1.3, -0.0, 21.994], [6.549, 7.908, 23.091], [3.045, 2.661, 23.094], [6.549, 9.382, 21.702], [4.823, 0.125, 19.856], [10.162, 1.221, 19.4], [6.548, 1.409, 21.509], [9.668, 5.368, 17.817], [5.011, 8.326, 16.294], [4.797, 1.365, 23.466], [1.299, 1.37, 23.467], [3.51, 8.247, 18.796], [6.441, 1.378, 19.371], [10.048, 2.663, 23.094], [3.05, 9.384, 21.708], [10.104, 6.806, 19.336], [6.546, 2.66, 23.093], [8.241, 6.141, 19.907], [1.299, 6.618, 23.467], [10.052, 7.912, 23.096], [4.851, 9.47, 18.014], [3.049, 1.412, 21.508], [10.36, 9.967, 15.271], [4.798, -0.002, 21.993], [4.796, 5.246, 21.987], [6.652, 7.17, 16.535], [6.552, 6.658, 21.504], [4.691, 2.637, 19.367], [8.294, 1.365, 23.465], [1.51, 9.112, 18.388], [9.098, 6.407, 13.053], [2.965, 1.577, 19.272], [8.3, 6.615, 23.46], [1.298, 5.251, 21.991], [8.3, 3.769, 16.896], [1.295, 3.812, 23.52], [9.557, 2.822, 18.369], [1.447, 6.886, 17.744], [2.424, 2.936, 17.716], [4.797, 3.806, 23.515], [0.724, 3.948, 18.364], [9.888, 8.627, 18.566], [10.055, 1.414, 21.51], [3.049, 7.91, 23.094], [3.636, 5.38, 17.686], [6.974, 2.99, 18.334], [10.52, 7.002, 15.556], [6.515, 0.122, 17.83], [8.297, 3.807, 23.516], [1.351, 7.829, 19.949], [10.051, 9.384, 21.707], [8.305, 0.372, 19.774], [3.154, 0.114, 17.871], [6.548, 4.132, 21.702], [2.961, 6.482, 19.36], [6.945, 6.36, 14.677], [4.8, 6.613, 23.46], [3.047, 6.661, 21.507], [10.059, 6.664, 21.508], [1.188, 2.542, 19.786], [8.297, 5.246, 21.989], [1.366, 0.065, 19.861], [3.046, 4.134, 21.705], [8.298, -0.004, 21.994], [4.801, 9.055, 23.518], [8.297, 9.056, 23.519], [1.301, 9.06, 23.524], [5.278, 4.283, 18.287], [1.221, 5.29, 19.802], [4.657, 1.429, 12.341], [6.776, 5.285, 17.329], [3.638, 8.136, 14.864], [6.514, 7.929, 18.684], [8.242, 2.054, 14.109], [4.828, 5.522, 19.874], [6.419, 3.255, 10.691], [9.198, 8.568, 14.742], [8.373, 5.775, 14.221], [2.556, 5.119, 11.728], [8.966, 4.945, 15.379], [8.08, 9.328, 18.125], [2.659, 1.019, 12.857], [1.44, 9.827, 15.083], [5.65, 5.999, 14.0], [2.27, 1.878, 14.11], [10.151, 5.549, 16.149], [9.471, 2.075, 15.786], [7.087, 3.165, 15.349], [4.75, 3.308, 16.433], [0.272, 0.501, 17.575], [6.901, 6.914, 19.892], [3.16, 5.081, 13.409]]}, "run_times": ["melt and quench of 2 cells with the learned potential PET-MAD, 64 runs (168 atoms): 2,767 to 6,503 s each on 4 vCPUs (AMD EPYC, Intel Xeon).", "r²SCAN relaxation, 128 runs (168 atoms): 121 to 727 s each on 16 vCPUs (AMD EPYC, Intel Xeon).", "HSE06 single point, 4 runs (168 atoms): 395 to 955 s each on 16 vCPUs (AMD EPYC, Intel Xeon)."]}